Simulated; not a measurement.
{"formula": "Sr2LaY", "space_group": "P4mm", "property": "Bader charges", "method": {"name": "r²SCAN, with Bader's analysis of the density", "program": "our DFT code", "known_error": "In our tests on over 100 crystals, our DFT code's and VASP's mean charges of an element differed by 0.01 e in the median, and by about 0.3 e at most, in perchlorates, where our DFT code's match a calculation with all the electrons."}, "notes": ["Sites are numbered by element in the order of the structure's list, and are given only where an element's atoms differ by 0.05 e or more.", "A Bader charge is not an oxidation state: in a salt it's usually smaller, and in an alloy it also counts how the atoms share the space.", "Our own script averages the atoms' charges, and gives any maximum of the density on a bond between two like atoms of a non-metal or metalloid to those atoms.", "The remaining notes are on the crystal's structure and ground state.", "r²SCAN can give a metal moments that are too large, or that the real one lacks, and can choose the wrong order."], "caution": "Some of these results are doubtful; see the notes after them.", "values": {"mean_charges_e": null}, "structure": {"cell": {"a": 3.916, "c": 11.718}, "sites": [["Sr", "1a", 0, 0, 0], ["Sr", "1b", 0.5, 0.5, 0.2942], ["La", "1a", 0, 0, 0.5511], ["Y", "1b", 0.5, 0.5, 0.7512]], "relaxed_in": "r²SCAN", "starting_structure": "a calculated one from the Alexandria database"}, "ground_state": {"method": "r²SCAN", "program": "our DFT code", "energy_above_hull_meV_per_atom": 99, "magnetic_order": "ferromagnetic"}, "notes_on_the_results": {"notes": ["A run for this analysis departs from the ground state's: a moment differs by 0.43 μB. So one of the two isn't converged, or they are in different states. For that reason its figures, which follow, don't count as the crystal's values.", "Bader charges, in e, as each element's mean: Sr +0.64.", "The density has maxima away from the nuclei, whose 0.22 electrons per formula unit belong to no atom.", "Some are so faint that a small change of the density could remove them. La has −0.49 e with them and about −0.60 without and Y has −0.57 e with them and about −0.68 without, so these charges are not settled.", "Where an element's atoms differ, their charges by site are: Sr1 +0.72 and Sr2 +0.56.", "The atoms' regions have mean volumes, in Å³, of: Sr 37.1, La 51.7 and Y 51.2."]}, "run_times": {"this_property": ["Our DFT code, r²SCAN single point with Bader charges, 2 runs (4 atoms, 1,152 k-points, spin-polarised): 4.8 to 5.2 min each on 4 vCPUs (Intel Xeon)."]}}